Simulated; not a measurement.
{"formula": "SbTe5", "space_group": "P2/m", "property": "orbital make-up of the electronic states", "method": {"name": "r²SCAN+rVV10, with Löwdin's projections of the states", "program": "our DFT code", "known_error": "In our tests on 61 crystals, our DFT code and VASP agreed within 0.05 eV on a centre and 1 point on a share nine times in ten, but another choice of orbitals often changes a share by 10 to 60% of itself, and typically moves a centre by 0.1 eV, or by 0.3 for an early metal's d and 0.7 for a metal's p."}, "notes": ["Our DFT code projects the states on free atoms' orbitals, made orthogonal by Löwdin's method, and our own script averages over energy, so counts and shares are approximate.", "A shell's centre is the mean energy of the middle 80% of its filled states, over all its element's atoms, and its marks are the means around their 10% and 90% points. Its count includes its share of the bonds, so a formally empty shell has one too.", "Energies are from the Fermi level, and states are counted down to −17 eV. A shell may have gaps between its marks, so its centre is a mean and needn't be a level. Weight in a distant band can pull a mark far out, and the centre too.", "Densities of states are of both spins, and are converged to about 5%, except beside narrow peaks and in dips. Those at the Fermi level are averaged over about 0.1 eV, so beside a steep edge they take in its tail.", "The rest of the states lies in shells that aren't named, such as most elements' outer s, or in no orbital, as between the atoms.", "These states are calculated without spin–orbit coupling, which would split Sb 5p and Te 5p."], "structure": {"cell": {"a": 6.067, "b": 4.423, "c": 7.123, "beta": 95.94}, "sites": [["Sb", "1a", 0, 0, 0], ["Te", "1f", 0, 0.5, 0.5], ["Te", "2m", 0.3078, 0, 0.6839], ["Te", "2n", 0.3032, 0.5, 0.1796]], "relaxed_in": "r²SCAN+rVV10", "starting_structure": "a calculated one from the Alexandria database"}, "values": {"filled_shells": {"Sb 5s": {"electrons_per_atom": 1.9, "centre_eV": -9.05, "lower_mark_eV": -12.2, "upper_mark_eV": -2.9}, "Sb 5p": {"electrons_per_atom": 2.9, "centre_eV": -3.74, "lower_mark_eV": null, "upper_mark_eV": -1.2}, "Te 5s": {"electrons_per_atom": 1.9, "centre_eV": -11.29, "lower_mark_eV": -13.2, "upper_mark_eV": -6.5}, "Te 5p": {"electrons_per_atom": 4.1, "centre_eV": -3.0, "lower_mark_eV": -6.4, "upper_mark_eV": -0.6}}, "states_at_the_fermi_level_per_eV_per_atom": 0.46, "mean_states_per_eV_per_atom_in_ranges_from_the_fermi_level": {"−1.5 to 0 eV": 0.67, "−0.3 to 0 eV": 0.59, "0 to 0.3 eV": 0.37, "0 to 1.5 eV": 0.43}, "shares_at_the_fermi_level_percent": {"Te 5p": 83, "Sb 5p": 5, "Sb 5s": 5, "Te 5s": 4, "the rest": 3}, "states_at_the_fermi_level_per_eV_per_atom_of_its_element": {"Sb 5s": 0.13, "Sb 5p": 0.13, "Te 5s": 0.025, "Te 5p": 0.46}}, "ground_state": {"method": "r²SCAN+rVV10", "program": "our DFT code", "energy_above_hull_meV_per_atom": 67, "magnetic_order": "none"}, "notes_on_the_results": {"notes": ["Part of Sb 5p lies far down, among the s bands, which pull its lower mark down to −9.3 eV, so that isn't given as a value.", "Within 1.5 eV of the Fermi level the density of states, per eV and atom and averaged over about 0.1 eV, is highest (0.74) at the upper end of that range. Within 1.5 eV of the Fermi level it is lowest (0.19) at +0.55 eV."]}, "run_times": {"this_property": ["Our DFT code, r²SCAN+rVV10 single point with density of states (6 atoms, 240 k-points, 1,650-point k-mesh for the density of states): 28 s on 16 vCPUs (AMD EPYC)."]}}